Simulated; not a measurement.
{"film": "Ir", "face": "Ir(111)", "precursor": "IrCl(CO)3", "co_reactants": ["(CH3)2NNH2"], "about": "A calculated cycle of thermal atomic layer deposition (ALD), in growth on one face of the film itself, so it says nothing of nucleation on another material. Its values are calculated, and use a measurement only where they say so. The precursor and the process may never have been tried, and volatility wasn't calculated. * marks an adsorbed species, (g) a gas and (s) a solid. Formulas show which atoms are joined, and no multiple bonds.", "caveat": "In rev-vdW-DF2's tests of this slab with Cl, CO and an adatom, a finer k-mesh than the energies' moved an energy of adsorption by up to 0.02 eV (1.0%), a wider cell (where the site was the same) by 0.05 eV (2.3%), and more held layers by 0.06 eV (2.9%), where the percentages are of those energies' mean size.", "series": ["Thermal ALD on Ir(111) with (CH3)2NNH2, in which the metal's precursor changes", "Thermal ALD on Ir(111) from IrCl(CO)3, in which the co-reactant changes", "Thermal ALD from IrCl(CO)3 and (CH3)2NNH2, in which the film or its face changes"], "conditions": "IrCl(CO)3 at 10 Pa for 2 s, then (CH3)2NNH2 at 100 Pa for 10 s, each followed by 5 s in vacuum.", "method": {"slab": "The slab was cut from the crystal at rev-vdW-DF2's lattice (a = 3.859 Å), and is 11.1 Å thick, with its lowest 67% of atoms held.", "dft": "Plane-wave PAW DFT in our DFT code. Each adsorbed fragment and each step was calculated alone on a slab about 11 to 14 Å wide. Learned potentials proposed poses and paths, and rev-vdW-DF2 gave the structures and the adsorbates' harmonic vibrations. r²SCAN+rVV10, optB88-vdW and RPBE are single points on those. optB88-vdW is close kin to rev-vdW-DF2, so their agreement shows little. RPBE has no dispersion, and can leave a molecule unbound on those structures, which acts as a false barrier to its landing, so its kinetics means little for bulky precursors.", "network": "The steps were listed by rule: the loss of each ligand, the scissions of small fragments, chosen transfers of H and of ligands, and the ways to volatile products. A step outside that list may be faster. A metal complex or silane that any of our cycles doses is taken only in the pose in which it lands, even where a step makes it on the face. Some have a form that is lower by 0.2 to about 2 eV, so such a step can be far too slow. A larger ligand breaks down only by the one or two routes that a rough search with the learned potential PET-MAD found easiest, and takes H in one order. That choice matters: for one Ru precursor, adding other cycles' carbon fragments cut the growth 7 to 600 times, and the precursor's own deposition thousands of times.", "rates": "Harmonic transition-state theory, on the adsorbates' own modes less a saddle's lowest, with those under 50 cm⁻¹ raised to that, and ideal gases with their full entropy. There's no tunnelling, and equivalent paths count once. Diffusion and a molecule's landing in its adsorbed state are assumed to have no barrier. An atom joins or leaves a solid, with no barrier, as a bare adatom. On a flat face a lone one usually lies well above the solid, so the last ligand may leave more easily at a real step or island. A metal atom can also do so with one of the face's O, as at a kink, and in a further run with one halogen. Either can give etching, which may or may not be real. Where DFT's layers of a compound film's own elements, or of Al or Zn, gather into islands, atoms also pass straight between those and the solids, which can speed etching as well as growth, though a step's values are a lone adatom's. Other atoms first have to leave theirs.", "simulation": "Our own mean-field rate equations, with 15 sites a nm² and nothing fitted to measurements, ran from the clean face for up to 100 cycles. Residues can go on building up for thousands, so even a growth that isn't marked as still changing may later fall, or stop. By-products never return, one with a metal, Si or B but no C or H leaves no faster than its vapour pressure in that functional allows (where it isn't also a reactant, and the calculated solids and 100 Pa of O2 can make it up; RPBE's is often many powers of ten above the others', and can give false etching), and the face keeps its structure. In a cycle, residues stay on top and block the face, and a solid that their chemical potentials favour is only noted. The precursor was also run by itself, on the steps that all its cycles on this face share, and once more with its metal's carbides, nitrides, oxides and phosphides free to grow and one atomic layer of the film within reach. Any carbon of its own can also become graphite, with no barrier, in a third such run, and in no other. In those three its own O, and its N except on a nitride, are crowded as its other fragments are. No other solid has a surface of its own, so the model can miss the growth of an oxide that ends a real window. The cycles ended sooner only where they repeated exactly, or were very slow to integrate. Any others are marked as still changing if their deposit varied by over 5% plus 0.005 atoms a nm² in the last 30, unless they swing. A swing's mean can depend on the time steps. Bare foreign adatoms that are under 1e-20 a site name no solid, unless the face also holds islands of them, or bare carbon chains. A gas whose solids weren't calculated is assumed to have another halide's vapour pressure: IrCl3 takes IrI3's. In rev-vdW-DF2 at 300 °C, 37 pairs of one metal's like chlorides, bromides and iodides, of which at least one was under 100 Pa, differed by a mean 0.8 powers of ten (6% of the free energy of vaporisation), and Mo's and Rh's fluorides by up to 4.", "crowding": "A fragment's binding weakens as in DFT's layers of it, or of one with the same two or more atoms other than H, and steeply beyond the densest, which a small cell can make too sharp for a large ligand. Any other, and NH3, is raised by the layer's spreading pressure times its van der Waals footprint, and if it's volatile by at most its binding. Any attraction in DFT's layers is left out, unless single atoms gather into islands. A gas with a calculated vapour pressure counts as volatile above 1e-4 Pa, a sharp switch that can itself start or stop the growth. Only this cycle's own layers lend their curves, so another cycle on this face may crowd the same fragment differently. A molecule that may lie on top of the layer takes almost no room, so one that evaporates slowly can pile up past a layer. A metal complex's saddle is raised as its reactants are, and any other by the mean of its two sides. There are no hydrogen bonds between unlike species, so NH3 and H2O are hindered too much. In 5678 of our rev-vdW-DF2 calculations of a fragment or a saddle in a layer of another, made after this rule was chosen, the mean rise was 0.52 eV, and 0.80 eV by this rule, whose mean error was 0.50 eV (77% of the rises' mean size). 40% of those layers were of O, CO, Cl or F, and 75% on pure metals. A full layer can jam, since a step's products need their whole size in it, which can give a false lack of growth. Growth can be very sensitive to those sizes: making one residue 7% smaller cut one cycle's a hundredfold, and giving fragments that differ only in H their own sizes, in place of one, moved some onsets by over 200 K, in several functionals alike. The model also assumes that H crowds only H, that bare metal atoms crowd only each other, that a co-reactant's own O, N, halogen, Si, B, Al or Zn species crowd only each other (but for O beside a halide or oxide precursor), and that all the rest crowd each other. In DFT's layers those groups do crowd each other. The assumption stands in for a real layer's defects and for reactions on top of it, so the groups' amounts can add up to more than a real face holds. One further run has a single group. Where a layer was calculated in two cells, and its lone fragment binds more strongly in the wider one than in the narrower, that gain is left out, as is any smaller repulsion."}, "checks_against_measurements": ["This model missed our pass mark against published processes (70% of each outcome right, and temperatures within 50 K, better than guessing their median and 75% in order). So did an earlier version, whose cases guided its changes. It ran at its own doses, on flat faces, and is fitted to no case, but wasn't built blind to any. Growth counted, self-limited or not, at any temperature that the paper tried, unless one foreign solid stayed favoured. The figures are rev-vdW-DF2's. Its new cases are too few for a pass. Of 6 processes that grew the metal, it grew it in 3, but all of those are just old cases with one more dose. In 6 that grew an oxide or a nitride, it grew no metal, but nothing else either. For 7 precursors, its temperatures of decomposition were a mean 219 K from the published ones (42% of the absolute temperature; +162 K with its sign), or 120 K (23%; +40 K) if their carbon can become graphite, against 85 K for guessing their median. Many of the published ones are only upper bounds, and one is disputed. On the old cases, which are no test of the changes, it grew the metal in 19 of the 24 that did (RPBE in 4, and rev-vdW-DF2 in 2 if every adsorbate crowds every other), and wrongly in 3 of the 11 that didn't. It was off by 78 K (16%; +58 K) in 18 lowest reported temperatures of growth, against 47 K for guessing, and by 267 K (50%; +255 K) in 8 of decomposition, or 126 K (24%; +37 K) with graphite, against 86 K. Temperatures outside 50 to 650 °C count as those ends, and without graphite 9 of the 15 precursors didn't decompose below 650 °C. Most of the processes that grew the metal burn the ligands of Ru, Rh or Ir, and none confirms the model's growth from a chloride, or of a silicide or an aluminide.", "Against the tabulated enthalpies of 26 whole reactions of 12 precursors (halides, carbonyls and RuO₄), for each molecule of precursor, the mean absolute error was 1.57 eV (47% of the mean size) in rev-vdW-DF2, 1.59 (47%) in r²SCAN+rVV10, 1.94 (57%) in optB88-vdW and 1.76 (52%) in RPBE. Every one was too far uphill in every method, so the methods' spread doesn't show this error. VASP repeated three of them in all but RPBE, and was a further 0.05 to 0.36 eV uphill (2% to 13% of the error). In rev-vdW-DF2, 93 differences between them of over 0.3 eV (5.1 on average) were 15% off, and 95% had the right sign. So rev-vdW-DF2 missed our pass mark (0.5 eV and 15%). For 3 that burn two precursors' ligands, the mean absolute error was 5.53 eV (8.9% of the mean size) in rev-vdW-DF2, 4.46 (7.1%) in r²SCAN+rVV10, 5.67 (9.1%) in optB88-vdW and 4.88 (7.8%) in RPBE. So rev-vdW-DF2 missed our pass mark (the same).", "Against 15 barriers of small molecules on Ru, Rh, Ir and NiAl, derived from measurements (three are those of functionals that match molecular beams, one of them RPBE), the mean absolute error was 0.41 eV (46% of the mean size) in rev-vdW-DF2, 0.50 (55%) in r²SCAN+rVV10, 0.35 (39%) in optB88-vdW and 0.16 (18%) in RPBE. On average rev-vdW-DF2 put the 7 from the gas 0.56 eV (77%) too low, the 5 splittings on the surface 0.29 eV (31%) too low and the 3 recombinations 0.28 eV (22%) too high. In rev-vdW-DF2, 29 differences between them of over 0.2 eV (0.87 on average) were 58% off, and 86% had the right sign. So rev-vdW-DF2 missed our pass mark (0.2 eV and 25%, with differences under 50% off and 85% right in sign). RPBE met it. Trends between faces are barely tested. No measured case had a halogen, a precursor or a large ligand, or was on Mo or a silicide.", "Against 9 binding energies of H, O and small molecules on Ru, Rh and Ir, derived from measurements, the mean absolute error was 0.33 eV (29% of the mean size) in rev-vdW-DF2, 0.49 (43%) in r²SCAN+rVV10, 0.33 (29%) in optB88-vdW and 0.29 (25%) in RPBE. In rev-vdW-DF2, all of them were too strong. RPBE's error is mostly that of NH₃ and two alkanes, which it binds too weakly or not at all. In rev-vdW-DF2, 7 differences between them of over 0.2 eV (0.61 on average) were 25% off, and 100% had the right sign. So rev-vdW-DF2 missed our pass mark (0.2 eV and 25%, with differences under 50% off and 85% right in sign). Trends between faces are barely tested. No measured case had a halogen, a precursor or a large ligand, or was on Mo or a compound."], "this_network": {"fragments": 80, "steps": {"with a saddle": 135, "with an estimated top": 2, "dropped, since a fragment of theirs falls apart by itself": 1}, "layers": 17}, "how_steps_are_given": "Each functional's list is the reaction energy and the barrier (electronic, in eV), and log10 of the rate constant per second at 200, 300 and 400 °C. All are for the bare face, and count from reactants that lie apart, so crowding changes them. A rate is the constant times each reactant's coverage, and a landing's is for one site at its dose's pressure. The bonds and the prefactor are rev-vdW-DF2's, and the prefactor goes with the electronic barrier at 300 °C. The lists of fastest steps rank only scissions, chosen transfers and desorption, and not additions or most other reverse steps, which may be faster.", "cycle": {"simulation": "rev-vdW-DF2's at 200 °C", "outcome": "self-limited growth, with solid C favoured", "its last cycle's balance for each Ir atom, to two figures, without traces but with side reactions, which an endless supply of gas can make huge": "IrCl(CO)3(g) + 5.5 (CH3)2NNH2(g) → Ir(s) + 4.7 CH3NCH2(g) + 1.6 HCN(g) + 3 CO(g) + 5.6 H2(g) + 1.2 N2(g) + HCl(g) + 2.2 NH3(g)", "route": "One closed route along that cycle's net flows, for one unit of Ir. Others run beside it, so its net reaction needn't be the balance.", "net": {"reaction": "IrCl(CO)3(g) + 1/2 (CH3)2NNH2(g) → Ir(s) + 1/2 CH3NCH2(g) + 3 CO(g) + 1/6 N2(g) + HCl(g) + 1/6 NH3(g)", "electronic energy, and free energy at 200, 300 and 400 °C with each gas at 1 bar, in eV": {"rev-vdW-DF2": [2.07, -0.43, -0.89, -1.35], "r²SCAN+rVV10": [2.22, -0.28, -0.74, -1.19], "optB88-vdW": [2.07, -0.44, -0.9, -1.35], "RPBE": [2.01, -0.5, -0.96, -1.41]}, "agreement": "The functionals agree on the sign at 300 °C, where they differ by up to 0.22 eV, or 25% of its mean size.", "by_other_methods": {"about": "Enthalpy at 298 K, partly from measurement. The gases and the solid's free atoms are in each method, in Gaussians, with rev-vdW-DF2's vibrations. The atoms condense by their elements' measured enthalpies of sublimation (CRC Handbook, 2000), and a compound forms from its elements in rev-vdW-DF2. It has no spin–orbit coupling, whose lowering of a heavy atom would put deposition further downhill. No rate or simulation uses it. Against the tabulated enthalpies of 12 reductions of gaseous halides and oxides by H₂, the mean absolute error was 0.46 eV (20% of the mean size) in ωB97M-V, 0.55 (23%) in ωB97M(2) and 0.35 (15%) in CCSD(T). So ωB97M-V missed our pass mark (0.5 eV and 15%). On the 26 reactions by which the slabs' methods were checked, the mean absolute error was 0.72 eV (21% of the mean size) in ωB97M-V, 0.85 (25%) in ωB97M(2) and 0.32 (9.4%) in CCSD(T). On the 3 that burn ligands, the mean absolute error was 1.68 eV (2.7% of the mean size) in ωB97M-V, 1.68 (2.7%) in ωB97M(2) and 0.32 (2.1%) in CCSD(T) (on the 1 that gave a value). No scored case had Rh or Ir.", "enthalpy_at_25_°C_eV": {"CCSD(T)": 1.2, "ωB97M-V": 1.02, "ωB97M(2)": 1.75}}}, "doses": [{"dose": "IrCl(CO)3", "sum": "IrCl(CO)3(g) → Ir(s) + 3 CO(g) + Cl*", "steps": [{"step": "IrCl(CO)3(g) → IrCl(CO)3*", "rev-vdW-DF2": [-3.33, 0.0, 3.7, 3.6, 3.6], "r²SCAN+rVV10": [-3.95, 0.0, 3.7, 3.6, 3.6], "optB88-vdW": [-3.24, 0.0, 3.7, 3.6, 3.6], "RPBE": [-1.56, 0.0, 3.7, 3.6, 3.6]}, {"step": "IrCl(CO)3* → IrCl(CO)2* + CO*, with no saddle by assumption", "note": "Many starts of IrCl(CO)3* fell apart as they relaxed on the learned potential PET-MAD, so the simulation lets it split and rejoin with no saddle, beside any path that has one. DFT didn't test that.", "reaction_energy_eV": {"rev-vdW-DF2": -0.59, "r²SCAN+rVV10": -0.6, "optB88-vdW": -0.61, "RPBE": -0.77}}, {"step": "IrCl(CO)2* → IrCl(CO)* + CO*", "rev-vdW-DF2": [-0.39, 0.41, 8.8, 9.6, 10.1], "r²SCAN+rVV10": [-0.48, 0.4, 9.0, 9.7, 10.2], "optB88-vdW": [-0.37, 0.41, 8.9, 9.6, 10.2], "RPBE": [-0.35, 0.41, 8.9, 9.6, 10.2], "bonds_at_the_saddle": "Ir–C 3.17 Å", "log10_prefactor": 13.2}, {"step": "IrCl(CO)* → IrCl* + CO*", "rev-vdW-DF2": [-0.28, 0.41, 9.0, 9.8, 10.3], "r²SCAN+rVV10": [-0.27, 0.46, 8.5, 9.4, 10.0], "optB88-vdW": [-0.31, 0.37, 9.4, 10.1, 10.6], "RPBE": [-0.58, 0.18, 11.5, 11.8, 12.0], "bonds_at_the_saddle": "Ir–C 2.63 Å", "log10_prefactor": 13.4}, {"step": "IrCl* → Ir* + Cl*", "rev-vdW-DF2": [0.87, 1.1, 0.7, 2.8, 4.2], "r²SCAN+rVV10": [0.85, 1.14, 0.4, 2.5, 4.0], "optB88-vdW": [0.91, 1.09, 0.9, 2.9, 4.3], "RPBE": [1.25, 1.41, -2.5, 0.1, 2.0], "bonds_at_the_saddle": "Ir–Cl 3.48 Å", "log10_prefactor": 12.5}, {"step": "CO* → CO(g)", "times": "3", "rev-vdW-DF2": [2.18, 2.18, -6.5, -2.7, 0.0], "r²SCAN+rVV10": [2.43, 2.43, -9.2, -4.8, -1.8], "optB88-vdW": [2.13, 2.13, -6.0, -2.3, 0.4], "RPBE": [1.8, 1.8, -2.5, 0.7, 2.9], "log10_prefactor": 16.5}, {"step": "Ir* → Ir(s)", "reaction_energy_eV": {"rev-vdW-DF2": -1.83, "r²SCAN+rVV10": -1.93, "optB88-vdW": -1.73, "RPBE": -1.72}}]}, {"dose": "(CH3)2NNH2", "sum": "1/2 (CH3)2NNH2(g) + Cl* → 1/2 CH3NCH2(g) + 1/6 N2(g) + HCl(g) + 1/6 NH3(g)", "steps": [{"step": "(CH3)2NNH2(g) → (CH3)2NNH2*", "times": "1/2", "rev-vdW-DF2": [-1.85, 0.0, 5.0, 5.0, 4.9], "r²SCAN+rVV10": [-2.19, 0.0, 5.0, 5.0, 4.9], "optB88-vdW": [-1.83, 0.0, 5.0, 5.0, 4.9], "RPBE": [-0.47, 0.0, 3.8, 3.1, 2.7]}, {"step": "(CH3)2NNH2* → N(CH3)2* + NH2*", "times": "1/2", "rev-vdW-DF2": [-0.88, 0.2, 11.5, 11.8, 12.0], "r²SCAN+rVV10": [-0.96, 0.29, 10.6, 11.0, 11.3], "optB88-vdW": [-0.86, 0.17, 11.9, 12.1, 12.2], "RPBE": [-0.81, 0.2, 11.5, 11.8, 12.0], "bonds_at_the_saddle": "N–N 1.90 Å", "log10_prefactor": 13.5}, {"step": "N(CH3)2* → CH3NCH2* + H*", "times": "1/2", "rev-vdW-DF2": [-0.54, 0.39, 9.7, 10.3, 10.7], "r²SCAN+rVV10": [-0.6, 0.35, 10.1, 10.6, 10.9], "optB88-vdW": [-0.48, 0.48, 8.7, 9.5, 10.0], "RPBE": [-0.46, 0.46, 8.9, 9.6, 10.1], "bonds_at_the_saddle": "C–H 1.40 Å", "log10_prefactor": 13.6}, {"step": "CH3NCH2* → CH3NCH2(g)", "times": "1/2", "rev-vdW-DF2": [1.98, 1.98, -1.9, 1.6, 4.1], "r²SCAN+rVV10": [2.27, 2.27, -4.9, -0.9, 1.9], "optB88-vdW": [1.9, 1.9, -1.1, 2.3, 4.6], "RPBE": [0.85, 0.85, 10.2, 11.6, 12.6], "log10_prefactor": 19.0}, {"step": "2 NH2* → NH3* + NH*", "times": "1/6", "rev-vdW-DF2": [-0.52, 0.51, 9.2, 9.9, 10.4], "r²SCAN+rVV10": [-0.5, 0.57, 8.5, 9.3, 9.9], "optB88-vdW": [-0.53, 0.5, 9.3, 10.0, 10.5], "RPBE": [-0.59, 0.45, 9.8, 10.4, 10.9], "bonds_at_the_saddle": "N–H 1.23 Å, H–N 1.35 Å", "log10_prefactor": 14.4}, {"step": "NH3* → NH3(g)", "times": "1/6", "rev-vdW-DF2": [1.3, 1.3, 2.8, 4.9, 6.5], "r²SCAN+rVV10": [1.48, 1.48, 0.9, 3.4, 5.2], "optB88-vdW": [1.28, 1.28, 3.1, 5.2, 6.7], "RPBE": [0.74, 0.74, 8.8, 9.9, 10.7], "log10_prefactor": 16.4}, {"step": "NH* → H* + N*", "times": "1/6", "rev-vdW-DF2": [0.21, 1.19, 2.1, 4.1, 5.5], "r²SCAN+rVV10": [0.14, 1.21, 2.0, 4.0, 5.4], "optB88-vdW": [0.23, 1.24, 1.6, 3.7, 5.1], "RPBE": [0.23, 1.2, 2.1, 4.1, 5.5], "bonds_at_the_saddle": "N–H 1.41 Å", "log10_prefactor": 14.6}, {"step": "NH2* + N* → NH2N*", "times": "1/6", "rev-vdW-DF2": [1.06, 1.66, -3.8, -0.8, 1.4], "r²SCAN+rVV10": [1.24, 1.86, -6.0, -2.5, -0.1], "optB88-vdW": [1.02, 1.59, -3.1, -0.1, 1.9], "RPBE": [0.88, 1.54, -2.5, 0.3, 2.3], "bonds_at_the_saddle": "N–N 2.06 Å", "log10_prefactor": 13.8}, {"step": "NH2N* → NHN* + H*", "times": "1/6", "rev-vdW-DF2": [-0.02, 1.04, 4.2, 5.8, 6.9], "r²SCAN+rVV10": [-0.1, 1.11, 3.4, 5.2, 6.4], "optB88-vdW": [-0.04, 1.02, 4.4, 6.0, 7.1], "RPBE": [-0.01, 0.95, 5.1, 6.6, 7.6], "bonds_at_the_saddle": "N–H 1.48 Å", "log10_prefactor": 15.0}, {"step": "NHN* → N2* + H*", "times": "1/6", "rev-vdW-DF2": [-0.97, 0.66, 7.2, 8.3, 9.1], "r²SCAN+rVV10": [-1.08, 0.76, 6.1, 7.5, 8.4], "optB88-vdW": [-1.01, 0.64, 7.4, 8.5, 9.3], "RPBE": [-1.17, 0.51, 8.8, 9.7, 10.3], "bonds_at_the_saddle": "N–H 1.07 Å", "log10_prefactor": 14.2}, {"step": "N2* → N2(g)", "times": "1/6", "rev-vdW-DF2": [0.62, 0.62, 9.5, 10.5, 11.2], "r²SCAN+rVV10": [0.77, 0.77, 8.0, 9.3, 10.1], "optB88-vdW": [0.6, 0.6, 9.8, 10.8, 11.4], "RPBE": [0.18, 0.18, 13.0, 13.1, 13.1], "log10_prefactor": 16.0}, {"step": "Cl* + H* → HCl*", "rev-vdW-DF2": [1.17, 1.19, 1.1, 3.2, 4.7], "r²SCAN+rVV10": [1.36, 1.38, -1.0, 1.5, 3.3], "optB88-vdW": [1.11, 1.14, 1.6, 3.6, 5.1], "RPBE": [0.96, 1.01, 2.9, 4.8, 6.1], "bonds_at_the_saddle": "Cl–H 1.37 Å", "log10_prefactor": 13.7}, {"step": "HCl* → HCl(g)", "rev-vdW-DF2": [0.27, 0.27, 11.3, 11.7, 11.9], "r²SCAN+rVV10": [0.39, 0.39, 10.0, 10.6, 11.0], "optB88-vdW": [0.28, 0.28, 11.3, 11.6, 11.9], "RPBE": [-0.22, 0.0, 13.0, 13.1, 13.1], "log10_prefactor": 14.1}]}]}, "competing_reactions": {"fastest_steps_of_each_reactant_and_ligand": {"IrCl(CO)3*": [{"step": "IrCl(CO)3* → IrCl(CO)2* + CO*", "rev-vdW-DF2": [-0.59, 0.02, 12.4, 12.5, 12.5], "r²SCAN+rVV10": [-0.6, 0.02, 12.4, 12.4, 12.5], "optB88-vdW": [-0.61, 0.03, 12.4, 12.4, 12.4], "RPBE": [-0.77, 0.02, 12.4, 12.5, 12.5], "bonds_at_the_saddle": "Ir–C 2.74 Å", "log10_prefactor": 12.7}, {"step": "IrCl(CO)3* → Ir(CO)3* + Cl*", "rev-vdW-DF2": [-0.18, 0.13, 11.3, 11.5, 11.7], "r²SCAN+rVV10": [-0.14, 0.19, 10.6, 11.0, 11.2], "optB88-vdW": [-0.15, 0.15, 11.1, 11.3, 11.5], "RPBE": [-0.35, 0.11, 11.5, 11.7, 11.8], "bonds_at_the_saddle": "Ir–Cl 2.79 Å", "log10_prefactor": 12.7}, {"step": "IrCl(CO)3* + H* → Ir(CO)3* + HCl*", "rev-vdW-DF2": [1.0, 1.1, 2.3, 4.2, 5.6], "r²SCAN+rVV10": [1.22, 1.29, 0.2, 2.6, 4.2], "optB88-vdW": [0.96, 1.11, 2.1, 4.1, 5.6], "RPBE": [0.6, 0.95, 3.9, 5.6, 6.8], "bonds_at_the_saddle": "Ir–Cl 3.61 Å, Cl–H 1.36 Å", "log10_prefactor": 13.9}, {"step": "IrCl(CO)3* → IrCl(CO)3(g)", "rev-vdW-DF2": [3.33, 3.33, -16.6, -10.5, -6.3], "r²SCAN+rVV10": [3.95, 3.95, -23.2, -16.0, -11.0], "optB88-vdW": [3.24, 3.24, -15.6, -9.7, -5.6], "RPBE": [1.56, 1.56, 2.3, 5.0, 6.9], "log10_prefactor": 18.7}], "(CH3)2NNH2*": [{"step": "(CH3)2NNH2* → N(CH3)2* + NH2*", "values": "as above"}, {"step": "(CH3)2NNH2* → CH3N(CH2)NH2* + H*", "rev-vdW-DF2": [-0.43, 0.74, 7.0, 8.1, 8.9], "r²SCAN+rVV10": [-0.52, 0.77, 6.7, 7.9, 8.7], "optB88-vdW": [-0.35, 0.8, 6.3, 7.6, 8.4], "RPBE": [-0.29, 0.68, 7.5, 8.6, 9.3], "bonds_at_the_saddle": "C–H 1.52 Å", "log10_prefactor": 14.6}, {"step": "(CH3)2NNH2* → (CH3)2NNH2(g)", "rev-vdW-DF2": [1.85, 1.85, -0.4, 2.8, 5.0], "r²SCAN+rVV10": [2.19, 2.19, -4.1, -0.2, 2.4], "optB88-vdW": [1.83, 1.83, -0.2, 3.0, 5.2], "RPBE": [0.47, 0.47, 13.0, 13.1, 13.1], "log10_prefactor": 19.0}], "CO*": [{"step": "CO* → CO(g)", "values": "as above"}, {"step": "CO* → C* + O*", "rev-vdW-DF2": [1.25, 3.12, -20.5, -14.8, -10.8], "r²SCAN+rVV10": [1.18, 3.24, -21.8, -15.9, -11.8], "optB88-vdW": [1.36, 3.23, -21.7, -15.8, -11.7], "RPBE": [1.66, 3.49, -24.5, -18.1, -13.6], "bonds_at_the_saddle": "C–O 1.82 Å", "log10_prefactor": 12.6}]}, "the_precursor_alone": {"about": "One dose and purge of the precursor on the clean face at 400 °C, in rev-vdW-DF2's simulation.", "gases_given_off_less_taken_up_per_nm2": {"CO(g)": 6700, "IrCl(CO)3(g)": -2200, "Cl2(g)": 1100, "Cl(g)": 0.019}, "left_on_each_nm2": {"Cl*": 7.8}, "doubt": "For its gases to leave at 400 °C, the model's crowding has to weaken their binding: Cl2's by at least 1.3 eV. On a real face they may stay, or react in another way.", "one_of_its_routes": "IrCl(CO)3(g) → Ir(s) + 1/2 Cl2(g) + 3 CO(g)", "steps": [{"step": "IrCl(CO)3(g) → IrCl(CO)3*", "values": "as above"}, {"step": "IrCl(CO)3* → IrCl(CO)2* + CO*, with no saddle by assumption", "values": "as above"}, {"step": "IrCl(CO)2* → IrCl(CO)* + CO*", "values": "as above"}, {"step": "IrCl(CO)* → IrCl* + CO*", "values": "as above"}, {"step": "IrCl* → Ir* + Cl*", "values": "as above"}, {"step": "CO* → CO(g)", "times": "3", "values": "as above"}, {"step": "2 Cl* → Cl2(g)", "times": "1/2", "note": "No minimum was found for Cl2*, whose pieces stand for it.", "rev-vdW-DF2": [3.61, 3.61, -22.0, -15.5, -10.9], "r²SCAN+rVV10": [4.18, 4.18, -28.1, -20.5, -15.2], "optB88-vdW": [3.5, 3.5, -20.9, -14.6, -10.1], "RPBE": [2.54, 2.54, -10.6, -6.1, -2.9], "log10_prefactor": 16.2}, {"step": "Ir* → Ir(s)", "values": "as above"}]}, "by_thermodynamics": {"about": "Each reactant's most favourable overall reaction by itself or with the film, whatever its rate, among the calculated solids and this network's gases, by rev-vdW-DF2's free energy at 300 °C.", "IrCl(CO)3": {"reaction": "IrCl(CO)3(g) → Ir(s) + 3/2 C(s) + 3/2 CO2(g) + 1/2 Cl2(g)", "electronic energy, and free energy at 200, 300 and 400 °C with each gas at 1 bar, in eV": {"rev-vdW-DF2": [-1.01, -1.26, -1.31, -1.36], "r²SCAN+rVV10": [-1.0, -1.25, -1.3, -1.35], "optB88-vdW": [-0.83, -1.08, -1.13, -1.18], "RPBE": [-0.26, -0.51, -0.56, -0.61]}, "agreement": "The functionals agree on the sign at 300 °C, where they differ by up to 0.75 eV, or 70% of its mean size."}, "(CH3)2NNH2": {"reaction": "(CH3)2NNH2(g) → N2(g) + 2 CH4(g)", "electronic energy, and free energy at 200, 300 and 400 °C with each gas at 1 bar, in eV": {"rev-vdW-DF2": [-1.71, -3.26, -3.54, -3.81], "r²SCAN+rVV10": [-1.76, -3.32, -3.59, -3.87], "optB88-vdW": [-1.83, -3.38, -3.66, -3.94], "RPBE": [-2.3, -3.86, -4.13, -4.41]}, "agreement": "The functionals agree on the sign at 300 °C, where they differ by up to 0.59 eV, or 16% of its mean size."}}, "decomposition_in_the_gas": {"method": "Single points in Gaussian bases in our DFT code, on PBE0-D3(BJ) structures, for the single steps that a search with the learned potential OrbMol-v2 found likeliest. Saddles have transition-state theory's rates, and bonds that break without one a ceiling, from rejoining at every collision. The rates are for 10 Pa of the vapour in 100 Pa of N2, and are forward ones alone, so less is lost where the products rejoin. Surfaces, chains and routes of several steps aren't counted, and can be far faster. Against 5 measured rates of silanes' and aluminium alkyls' eliminations at high pressure, the rates were off by a mean factor of 18.1 in ωB97M-V, 19.8 in PBE0-D3(BJ) and 86.0 in r²SCAN-D4. As free-energy barriers, in ωB97M-V, 8 differences between them of over 0.2 eV (0.68 on average) were 29% off, and 100% had the right sign. So ωB97M-V missed our pass mark (tenfold, with differences under 50% off and 85% right in sign). No transition metal's rate was checked, nor the slowing at low pressure. These rates aren't in the simulation.", "IrCl(CO)3": {"fastest_at_400_°C": "IrCl(CO)3 → IrCl(CO)2 + CO", "log10 of a ceiling on the calculated channels' forward rate per second at 200, 300 and 400 °C": {"ωB97M-V": [0.7, 2.7, 3.9], "PBE0-D3(BJ)": [-0.1, 2.1, 3.5], "r²SCAN-D4": [0.0, 2.2, 3.6], "ωB97M(2)": [0.2, 2.4, 3.7], "CCSD(T)": [1.0, 2.9, 4.1]}}, "(CH3)2NNH2": {"fastest_at_400_°C": "(CH3)2NNH2 → N(CH3)2 + NH2", "log10 of a ceiling on the calculated channels' forward rate per second at 200, 300 and 400 °C": {"ωB97M-V": [-9.6, -4.9, -1.7], "PBE0-D3(BJ)": [-8.5, -4.0, -1.1], "r²SCAN-D4": [-6.3, -2.5, 0.1], "ωB97M(2)": [-10.2, -5.3, -2.0], "CCSD(T)": [-9.4, -4.7, -1.6]}}}}, "simulated_growth": {"about": "Simulated every 25 °C. Growth is the metal's atoms a nm² in the last cycle, and counts from 0.15. It's unlimited, as in chemical vapour deposition, if it's over 30 or if a dose of the precursor by itself still deposits over a quarter as much after 200 to 1,900 s of it, on the shared steps, which lack any traps or routes that this cycle's add. That deposit may then still be changing, by tenfold or more. What one reactant deposits otherwise is named at about that share, and etching is a net loss of the metal. Such rates assume an endless supply of gas. Self-limited growth needn't be saturated, since the cycle may clear the residues that stop a reactant by itself. A window is where growth is self-limited, the metal's share of the deposit is within 9 at.% of the film's, the precursor doesn't go on depositing with its residues, and no foreign solid is named. One is named only if it's favoured at the end of every dose (in unlimited growth, of the precursor's), among the elements and the incomplete set of compounds, nearly all binary, that were calculated. The face also has to hold over one atom a nm² of each of its foreign elements, even if only in whole ligands, so a solid may be favoured within a window too. Of several, the one that gains most for each of its atoms is named, though another may be more stable. All four functionals put every checked deposition from a halide, a carbonyl or RuO4 too far uphill, by about half of its enthalpy's mean size, so a lack of growth, or etching, may be false even where they agree.", "doubt": "The precursor's carbon has no sink in the model's main runs, so any that stays shuts the face, and limits the growth by assumption. A lack of deposition by the precursor alone, or a window's upper end, is therefore no sign that it's stable. In the other limit, if its carbon can also become graphite with no barrier, which may be too easy, the precursor alone first goes on depositing at 200 °C in rev-vdW-DF2. Only bare C atoms and chains become graphite, so any other fragments can jam the face, and delay that by over 100 K. IrCl3 (which is assumed to be as volatile as IrI3) leaves as fast as its vapour pressure in the model allows at 525 to 625 °C in rev-vdW-DF2; 575 to 650 °C in r²SCAN+rVV10; 550 to 650 °C in optB88-vdW. That rate is an upper bound, and the pressure can be several powers of ten off, so any etching, onset or end of growth there is unsure. Growth counts as self-limited at 275 °C in r²SCAN+rVV10, though it's unlimited at a lower temperature. Only thresholds tell the two apart, so it may still rise in step with the dose. At 250 °C in r²SCAN+rVV10 the face grows under a layer of IrCl3*, whose volatility is assumed and whose size is rough, so that growth may be false. Whether rev-vdW-DF2 has a window rests on which adsorbates are assumed to crowd each other.", "rev-vdW-DF2": {"outcomes": {"50 to 150 °C": "no growth of Ir, with solid C favoured", "175 to 225 °C": "self-limited growth, with solid C favoured", "250 to 650 °C": "unlimited growth, with solid C favoured"}, "°C": [100, 150, 200, 250, 300, 350, 400], "Ir in a cycle": [0.016, 0.013, 4.3, 11, 41, 310, 1900], "Ir from the precursor alone, with no sink for its carbon": [0.019, 0, 0.16, 3.2, 39, 340, 2200], "Ir from the precursor alone, if its residues can form solids, and its carbon graphite, with no barrier": [0.019, 0, 0.16, 3.2, 39, 340, 2200], "still_changing_in_the_last_cycle": "100 to 125 °C", "earlier_cycles_that_did_grow_where_the_last_doesn't,_if_ten_or_more": {"125 °C": 22, "150 °C": 28}, "C left in broken ligands by its first dose": [0, 0, 0, 0, 0, 0, 0], "at_150_°C_where_the_cycles_give_no_growth": {"left_on_each_nm2": {"N*": 6.9, "IrCl3*": 2.9, "CN*": 1.3, "CHNC*": 0.053}, "most_limiting_step": "IrCl* → Ir* + Cl*, in the dose and purge of (CH3)2NNH2. Its barrier on the bare face is 1.10 eV. Made ten times faster both ways, it raises the growth a few cycles later from 0.013 to 0.041, the most of 8 tried that pile up no residue. Over the last 20 of 200 more cycles the mean growth is 0.041 with that haste, and 0.013 without. It makes a bare adatom, which real growth may not need."}}, "r²SCAN+rVV10": {"outcomes": {"50 to 125 °C": "no growth of Ir, with solid C favoured", "150 °C": "no growth of Ir", "175 to 225 °C": "self-limited growth, with solid C favoured", "250 °C": "unlimited growth", "275 °C": "self-limited growth, with solid C favoured", "300 to 650 °C": "unlimited growth, with solid C favoured"}, "°C": [100, 150, 200, 250, 300, 350, 400], "Ir in a cycle": [0, 0, 2.9, 0.41, 8.0, 25, 160], "Ir from the precursor alone, with no sink for its carbon": [0.021, 0, 0.0072, 0.16, 2.5, 26, 190], "Ir from the precursor alone, if its residues can form solids, and its carbon graphite, with no barrier": [0.021, 0, 0.0072, 0.16, 2.5, 26, 190], "still_changing_in_the_last_cycle": "150 and 250 °C", "earlier_cycles_that_did_grow_where_the_last_doesn't,_if_ten_or_more": {"150 °C": 19}, "C left in broken ligands by its first dose": [0, 0, 0, 0, 0, 0, 0], "at_150_°C_where_the_cycles_give_no_growth": {"left_on_each_nm2": {"N*": 7.1, "IrCl3*": 3.4, "CN*": 0.054}, "most_limiting_step": "The face is still slowly filling with Cl, of which the doses remove less than they bring."}}, "optB88-vdW": {"outcomes": {"50 to 175 °C": "no growth of Ir, with solid C favoured", "200 to 225 °C": "self-limited growth, with solid C favoured", "250 to 650 °C": "unlimited growth, with solid C favoured"}, "°C": [100, 150, 200, 250, 300, 350, 400], "Ir in a cycle": [0, 0.011, 2.6, 5.5, 29, 230, 1500], "Ir from the precursor alone, with no sink for its carbon": [0.029, 0, 0.14, 2.8, 34, 300, 2000], "Ir from the precursor alone, if its residues can form solids, and its carbon graphite, with no barrier": [0.029, 0, 0.14, 2.8, 34, 300, 2000], "earlier_cycles_that_did_grow_where_the_last_doesn't,_if_ten_or_more": {"100 °C": 13, "125 °C": 14, "175 °C": 18}, "C left in broken ligands by its first dose": [0, 0, 0, 0, 0, 0, 0], "at_175_°C_where_the_cycles_give_no_growth": {"left_on_each_nm2": {"N*": 6.0, "CN*": 4.9, "IrCl3*": 1.4, "CHNC*": 0.63}, "most_limiting_step": "IrCl* → Ir* + Cl*, in the dose and purge of IrCl(CO)3. Its barrier on the bare face is 1.09 eV. Made ten times faster both ways, it raises the growth a few cycles later from 0.084 to 0.24, the most of 8 tried that pile up no residue. Over the last 20 of 200 more cycles the mean growth is 0.25 with that haste, and 0.085 without. It makes a bare adatom, which real growth may not need."}}, "RPBE": {"outcomes": {"50 to 175 °C": "no growth of Ir", "200 to 225 °C": "unlimited growth", "250 to 325 °C": "unlimited growth, with solid C favoured", "350 to 650 °C": "unlimited growth"}, "°C": [100, 150, 200, 250, 300, 350, 400], "Ir in a cycle": [0, 0.0069, 0.38, 3.9, 11, 110, 660], "Ir from the precursor alone, with no sink for its carbon": [0, 0, 0.13, 2.8, 19, 120, 700], "Ir from the precursor alone, if its residues can form solids, and its carbon graphite, with no barrier": [0, 0, 0.13, 2.8, 19, 120, 700], "still_changing_in_the_last_cycle": "300 °C", "C left in broken ligands by its first dose": [0, 0, 0, 0, 0, 0, 0], "at_175_°C_where_the_cycles_give_no_growth": {"left_on_each_nm2": {"IrCl*": 5.4, "N*": 4.0, "IrCl2*": 0.07}, "most_limiting_step": "IrCl* → Ir* + Cl*, in the dose and purge of (CH3)2NNH2. Its barrier on the bare face is 1.41 eV. Made ten times faster both ways, it raises the growth a few cycles later from 0.057 to 0.5, the most of 7 tried that pile up no residue. Over the last 20 of 200 more cycles the mean growth is 0.5 with that haste, and 0.057 without. It makes a bare adatom, which real growth may not need."}}, "rev-vdW-DF2, if every adsorbate crowds every other": {"50 to 150 °C": "no growth of Ir", "175 °C": "self-limited growth", "200 to 225 °C": "unlimited growth", "250 to 275 °C": "unlimited growth, with solid C favoured", "300 to 650 °C": "unlimited growth"}, "rev-vdW-DF2, if a metal atom can join or leave the film with one halogen, as at a kink": {"50 to 100 °C": "no growth of Ir, with solid C favoured", "125 to 650 °C": "unlimited growth, with solid C favoured"}}, "one_simulated_cycle": {"about": "Cycle 4 of rev-vdW-DF2's simulation at 200 °C, on each nm². Only the largest amounts are given.", "doses": [{"dose": "IrCl(CO)3", "gases_given_off_less_taken_up": {"CO(g)": 13, "IrCl(CO)3(g)": -4.3, "HCl(g)": 2.5, "HCN(g)": 1.7, "H2(g)": 0.091, "N2(g)": 0.013}, "left_after_its_purge": {"N*": 6.9, "CNH*": 3.2, "Cl*": 1.8, "CNH2*": 0.91, "CN*": 0.87}}, {"dose": "(CH3)2NNH2", "gases_given_off_less_taken_up": {"H2(g)": 24, "(CH3)2NNH2(g)": -24, "CH3NCH2(g)": 20, "NH3(g)": 9.7, "N2(g)": 5.4, "HCN(g)": 5.2, "HCl(g)": 1.8}, "left_after_its_purge": {"N*": 6.9, "CNH*": 3.6, "CNH2*": 2.9, "CN*": 0.18}}]}, "simulated_window_up_to_400_°C": {"rev-vdW-DF2": "none", "r²SCAN+rVV10": "none", "optB88-vdW": "none", "RPBE": "none", "agreement": "No functional has one.", "rev-vdW-DF2, if every adsorbate crowds every other": "175 °C", "rev-vdW-DF2, if a metal atom can join or leave the film with one halogen, as at a kink": "none", "self-limited growth, without the window's other conditions": {"rev-vdW-DF2": "175 to 225 °C", "r²SCAN+rVV10": "175 to 225 and 275 °C", "optB88-vdW": "200 to 225 °C", "RPBE": "none"}}}